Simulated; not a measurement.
{"formula": "Cs2CuMnSe4", "space_group": "Fddd", "property": "magnetic ground state among collinear orders", "method": {"name": "r²SCAN+rVV10", "program": "dft", "known_error": "On metals of V to Ni other than oxides and halides in our tests, it told rightly whether a magnet has a net moment or is an antiferromagnet in 82 of 96, made strong magnets' net moments 14% too large on average, and gave moments to 13 of 22 that have no magnetic order. Its competing phases and elements may have used any of our builds. Put on one zero, their energies agreed within 0.13 meV per atom in nine of ten, but about one magnetic run in fifty ended in another state."}, "notes": ["The moments are spins alone, and a site's is that within a sphere whose radius is about 0.4 of its atom's shortest bond.", "The polarisation is averaged over about 0.1 eV.", "r²SCAN+rVV10 can give a metal moments that are too large, or that the real one lacks, and can choose the wrong order."], "caution": "Some of these results are doubtful; see the notes after them.", "values": {"magnetic_order": "ferromagnetic", "kind_of_order_is_decided_in_this_method": false, "net_moment_μB_per_formula_unit": 2.0, "magnetisation_T": 0.094, "site_moments_μB": {"Cu": -0.18, "Mn": 2.6, "Se": -0.09}, "spin_polarisation_at_fermi_level_percent": 100, "whole_band_gap_of_the_insulating_spin_eV": 1.55, "list_of_orders": [{"order": "parallel spins", "energy_meV_per_magnetic_atom": 0}, {"order": "spins opposed in none of the Mn–Mn pairs at 5.80 Å and half at 7.20 Å", "energy_meV_per_magnetic_atom": 1.2}, {"order": "spins opposed in none of the Mn–Mn pairs at 5.80 Å and all at 7.20 Å", "energy_meV_per_magnetic_atom": 1.9}, {"order": "spins opposed in all of the Mn–Mn pairs at 5.80 Å and 1/4 at 7.20 Å", "energy_meV_per_magnetic_atom": 24}]}, "structure": {"origin_choice": 2, "cell": {"a": 5.801, "b": 13.877, "c": 24.576}, "sites": [["Cs", "16g", 0.125, 0.125, 0.3036], ["Cu", "8a", 0.125, 0.125, 0.125], ["Mn", "8b", 0.125, 0.125, 0.625], ["Se", "32h", 0.1102, 0.2826, 0.8218]], "relaxed_in": "r²SCAN+rVV10", "starting_structure": "a calculated one from the Alexandria database"}, "ground_state": {"method": "r²SCAN+rVV10", "program": "dft", "energy_above_hull_meV_per_atom": 65}, "notes_on_the_results": {"notes": ["By their coarse meshes of k-points, the list's energies can be several meV off.", "The magnetic order is undecided, since the lowest states are too close to rank with confidence. One of them has opposed spins and no net moment, and the values are for another.", "This is the lowest state found from 11 collinear starts. The list's distances and energies, per Mn, are from rougher runs with fewer k-points, on the structure relaxed from parallel spins. With the full k-points, and relaxed only where that promised a gain, the best other state lies 1.1 meV per Mn higher. The gap depends on the order: in r²SCAN+rVV10 and on the same k-points, another state, with opposed spins and no net moment, has a gap of 0.25 eV. The list leaves out further states, from +30 up.", "It is a half-metal, with its gap in the minority spin.", "The ground state's bands, in r²SCAN+rVV10, touch or overlap only slightly, and that functional can close a real gap."]}}